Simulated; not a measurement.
{"formula": "Cs4PuF10", "space_group": "C2/m", "property": "relaxed structure and formation energy", "method": {"name": "r²SCAN+U (U = 1 eV on Pu)", "program": "dft", "known_error": "On 18 oxides and halides of Np and Pu in our tests, each left out of the fit of its elements' energies, it missed measured formation enthalpies by 0.04 eV per atom on average, but, partly against estimated enthalpies, it put some halides 0.05 to 0.27 too low."}, "notes": ["A learned potential took the relaxation's first steps, and DFT finished it. No distortion of lower symmetry was looked for, except any that an order of spins or orbitals brings, so the crystal may be unstable against one.", "The values with spin–orbit coupling rest on a further run, with no atom moved and the spins started along c. All the others leave it out.", "The hull is built from a list of measured and predicted phases of these elements, in the same method. Most of those were relaxed by a learned potential and then loosely by DFT, which in a few left the potential's cell as it was.", "The energies of the metals with a U, and of O₂, F₂ and Cl₂, each have a shift that is fitted to measured formation enthalpies.", "The density takes Pu's mass number as 244.", "A label such as Cs1 counts that element's sites, in the structure's order.", "The formation energy is relative to bcc Cs, Pu's fitted energy and F₂'s fitted energy.", "Our list of phases has no other structure of this formula, so none was compared.", "The moments on plutonium are the spins alone, without the orbital moment, which opposes the spin and is usually as large or larger. The real moments on plutonium, and their order, may be quite different, or they may vanish.", "Plutonium has no stable isotope, so this crystal is radioactive.", "The formation energy isn't corrected for spin–orbit coupling.", "In our tests on NpO₂ and PuO₂, the gap in r²SCAN+U was 0.9 to 1.4 eV too narrow (against the measured gaps in McCleskey et al., J. Appl. Phys. 113, 013515, 2013).", "With spin–orbit coupling a gap in r²SCAN+U is usually too narrow, so it needn't be nearer the real one than the gap without.", "r²SCAN+U can choose the wrong magnetic order, or give one to a crystal that really has none."], "caution": "Some of these results are doubtful; see the notes after them.", "structure": {"cell": {"a": 14.629, "b": 6.295, "c": 10.088, "beta": 132.81}, "sites": [["Cs", "4i", 0.2266, 0, 0.8459], ["Cs", "4i", 0.3889, 0, 0.5889], ["Pu", "2a", 0, 0, 0], ["F", "4h", 0, 0.1588, 0.5], ["F", "8j", 0.0675, 0.2004, 0.9066], ["F", "8j", 0.1536, 0.1982, 0.2254]], "relaxed_in": "r²SCAN+U (U = 1 eV on Pu)", "before_relaxation": {"source": "a calculated one from the Alexandria database", "space_group": "I4/m", "cell": {"a": 10.448, "c": 6.626}, "sites": [["Cs", "8h", 0.1992, 0.3992, 0], ["Pu", "2a", 0, 0, 0], ["F", "4d", 0, 0.5, 0.25], ["F", "16i", 0.0783, 0.1494, 0.1881]]}}, "values": {"formation_energy_eV_per_atom": -3.013, "energy_above_hull_meV_per_atom": 22, "band_gap_eV": 1.8, "gap_is_direct": false, "least_direct_gap_eV": 2.05, "density_g_per_cm3": 4.71, "volume_Å3_per_atom": 22.72, "magnetic_order": "ferromagnetic", "kind_of_order_is_decided_in_this_method": false, "net_moment_μB_per_formula_unit": 4.0, "band_gap_with_spin_orbit_eV": 1.65, "dimensions_of_bonding": 3, "is_polar": false, "nearest_neighbours_Å": {"F–F": 2.0, "Pu–F": 2.17, "Cs–F": 2.91}, "neighbours": {"Cs1": "8 F at 2.91 to 3.05 Å", "Cs2": "8 F at 3.01 to 3.17 Å", "Pu": "8 F (4 at 2.17 and 4 at 2.20 Å) [PuF₈ cube]", "F1": "1 F at 2.00 Å and 4 Cs (2 at 2.91 and 2 at 3.17 Å)", "F2": "1 Pu at 2.17 Å and 3 Cs (1 at 2.94 and 2 at 3.05 Å)", "F3": "1 Pu at 2.20 Å and 3 Cs (1 at 2.99, 1 at 3.01 and 1 at 3.11 Å)"}, "lowest_mixture_of_other_formulas": [{"formula": "Cs3PuF8", "space_group": "I4/mmm", "share_of_atoms": 0.8, "formation_energy_eV_per_atom": -3.278, "structure_is_from": "Alexandria"}, {"formula": "CsF2", "space_group": "I4/mmm", "share_of_atoms": 0.2, "formation_energy_eV_per_atom": -2.063, "structure_is_from": "Alexandria"}], "energy_above_that_mixture_meV_per_atom": 22}, "notes_on_the_results": {"notes": ["Another state ties with parallel spins, which are shown by convention.", "The crystal's relaxation moved far from the starting structure.", "The crystal's relaxation began in space group I4/m with 15 atoms in the primitive cell, and didn't keep that symmetry.", "The magnetic order is undecided, since the lowest states are too close to rank with confidence.", "Occupations of the f shells' natural orbitals, out of 1 for each spin, with U = 1 eV on Pu: Pu, majority 0.98 × 3, 0.22, 0.20, 0.19, 0.18 and minority 0.20, 0.12 × 3, 0.06 × 3. These 5f orbitals are found without spin–orbit coupling, which would mix them, so the real states are combinations of them.", "The electrons with a U may settle in several states, and this is the lowest that a search found in this cell.", "The band gap runs from the top of the valence bands at the zone-boundary point k = (1, 0, −0.5) in the majority spin to the bottom of the conduction bands at the zone-boundary point k = (0.5, 0.5, 0) in the other. The least direct gap within one spin lies at a point near k = (0, 0.47, 0.5). Here k is in the reciprocal axes of the conventional cell."]}, "run_times": {"relaxation_and_ground_state": ["The learned potential PET-OMat, first guess at the structure, which DFT may not use (15 atoms): 14 s on 4 vCPUs (AMD EPYC).", "r²SCAN+U single point, 10 runs (15 atoms): from 36 s (36 k-points, light settings) to 85 s (36 k-points, spin-polarised) on 4 vCPUs (Intel Xeon), summing to 10 min.", "r²SCAN+U single point, 10 runs (spin-polarised): from 20 s (15 atoms, 135 k-points) to 2.8 min (30 atoms, 72 k-points) on 16 vCPUs, summing to 12 min.", "r²SCAN+U search for the lowest filling of the orbitals, 3 runs (15 atoms, spin-polarised, light settings): from 47 s (12 k-points) to 7.5 min (3×3×3 k-mesh) on 4 vCPUs (Intel Xeon), summing to 11 min.", "r²SCAN+U relaxation, 3 runs (15 atoms, spin-polarised): from 38 s (36 k-points, 4 steps) to 6.9 min (108 k-points, 15 steps) on 16 vCPUs, summing to 8.8 min.", "r²SCAN+U single point with band energies, 3 runs (15 atoms, spin-polarised): from 9 s (24 k-points, bands at 15 k-points) to 63 s (144 k-points, bands at 38 k-points) on 16 vCPUs, summing to 95 s.", "r²SCAN+U+SOC single point with band energies, 2 runs (15 atoms, 24 k-points): 2.0 min (bands at 15 k-points) and 11 min (with a search for the band edges over many further k-points) on 16 vCPUs (Intel Xeon).", "Together these used 11 vCPU-hours."]}}